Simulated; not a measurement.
{"conductor": "Pd2Al3 (D513)", "space_group": "P-3m1 (164)", "shape": "a free-standing (11-20) film", "atoms_in_the_bare_cut's_repeat": "Al9Pd6", "nominal_thickness_nm_at_r²SCAN's_lattice": 0.63, "series": ["The (11-20) films of Pd2Al3 (D513)", "Conductors' bare films of about 0.7 nm in thickness"], "about": "The ballistic conductance counts the channels that are open along the current, with the atoms at rest. It's the most that this perfect periodic structure could pass, with ideal contacts, and isn't a resistivity: a real line conducts far less once it's longer than a mean free path, and roughness can scatter its surface's states most.", "method": "Plane-wave PAW DFT in VASP, in r²SCAN, PBEsol, RPBE and PBEsol+SOC, at 450 eV, with the datasets Al and Pd, about 15 Å of vacuum and no dipole correction. The structure is r²SCAN's, and in PBEsol and RPBE it's scaled evenly to that method's own bulk volume, without being relaxed again. PBEsol+SOC adds spin–orbit coupling to PBEsol's converged potential, without further self-consistency. The self-consistent run, which gives the work function, has a Gaussian smearing of 0.06 eV, and k-points that span 60 Å or more. In its fixed potential we took the bands and their slopes at 126 k-points in r²SCAN. Our own script then continued each level linearly across its cell of that mesh, found the chemical potential at 300 K, and averaged the number of open channels over the electrons' energies. The bulk's values are calculated likewise, along the same direction. The nominal thickness is that of a layer that holds the conductor's atoms at the bulk's mean volume for an atom. The excess energy is at 0 K, over as much of the bulk crystal as its atoms make. 1 fΩ m² is 10⁻¹⁵ Ω m², and one quantum is 77.5 µS.", "structure_found_by": "It's a flat cut through the crystal. It keeps r²SCAN's bulk lattice along its plane, in the shortest repeat. PBEsol relaxed all its atoms, both as cut and from a shaken start with no symmetry. The shaken one ended no lower, to within 6 meV, so r²SCAN then relaxed the other. Longer repeats and other packings weren't searched, so it needn't be the lowest form, and a real film might reconstruct or break up. r²SCAN's relaxation has 0.1 eV of smearing, and k-points that span 40 Å or more. With those it also tried a start with parallel moments and one with mixed signs. No moment of 0.1 μB stayed that lowers the cell by 3 meV, so the final runs start with no spin.", "tests": "Our sums gave free electrons' exact conductance within 1% in one, two and three dimensions, but they can miscount at a node or a small gap, usually upwards, unless the mesh there is very fine. Several metals' bulk conductances are within about 1% of those that a second code, our DFT code, gave by another method, and CoSi's and CuAl2's within 3%. A finer mesh moved most tested bulks' by at most about 1%. In seven films, of Cu, Ru, Mo, NiAl, MoP, CoSi and NbAs, a cutoff of 600 eV, 5 Å more vacuum, denser k-points or a finer mesh for the bands moved r²SCAN's conductance by at most 1.1%, its excess energy by 0.4% and its work function by 0.03 eV (0.7%). ", "lab_check": "The conductance hasn't been checked against measurements. The work functions missed our check, on 24 clean faces of ten elements, in films of 1.5 nm or more, against Derry, Kern and Worth's recommended values (as arXiv:1902.07811 quotes them). On average r²SCAN's were 0.28 eV (5.9%) off, PBEsol's 0.20 eV (4.2%) and RPBE's 0.41 eV (8.7%), mostly too low, where our mark was 5%. Their changes between faces were 38 to 43% off, against a mark of 35%, though about 89% had the right sign.", "results": {"r²SCAN": {"ballistic_conductance_along": {"[0001]": {"in_quanta_of_2e2_over_h_per_nm_of_width": 5.85, "per_area_of_the_cross_section_per_fOhm_m2": 0.716, "the_bulk's_per_fOhm_m2": 0.435, "over_the_bulk's": 1.65, "quanta_with_the_chemical_potential_shifted_by_eV": {"-0.2": 6.1, "-0.1": 6.16, "+0.1": 5.65, "+0.2": 4.75}, "conductivity_over_the_bulk's_if_all_states_had_one_lifetime": 1.38}, "[1-100]": {"in_quanta_of_2e2_over_h_per_nm_of_width": 5.6, "per_area_of_the_cross_section_per_fOhm_m2": 0.686, "the_bulk's_per_fOhm_m2": 0.548, "over_the_bulk's": 1.25, "quanta_with_the_chemical_potential_shifted_by_eV": {"-0.2": 5.79, "-0.1": 5.79, "+0.1": 5.35, "+0.2": 4.75}, "conductivity_over_the_bulk's_if_all_states_had_one_lifetime": 0.835}}, "density_of_states_at_the_chemical_potential_per_eV_and_atom_of_the_conductor": 0.416, "the_bulk's_density_of_states": 0.22, "work_function_eV": 4.68, "excess_energy_eV_per_atom": 0.467, "excess_energy_per_nominal_surface_J_m2": 1.49}, "PBEsol": {"lengths_scaled_by": 0.9976, "ballistic_conductance_along": {"[0001]": {"in_quanta_of_2e2_over_h_per_nm_of_width": 6.09, "per_area_of_the_cross_section_per_fOhm_m2": 0.747, "the_bulk's_per_fOhm_m2": 0.46, "over_the_bulk's": 1.62, "quanta_with_the_chemical_potential_shifted_by_eV": {"-0.2": 6.25, "-0.1": 6.41, "+0.1": 5.75, "+0.2": 4.93}, "conductivity_over_the_bulk's_if_all_states_had_one_lifetime": 1.39}, "[1-100]": {"in_quanta_of_2e2_over_h_per_nm_of_width": 5.66, "per_area_of_the_cross_section_per_fOhm_m2": 0.695, "the_bulk's_per_fOhm_m2": 0.57, "over_the_bulk's": 1.22, "quanta_with_the_chemical_potential_shifted_by_eV": {"-0.2": 5.92, "-0.1": 5.91, "+0.1": 5.42, "+0.2": 4.84}, "conductivity_over_the_bulk's_if_all_states_had_one_lifetime": 0.831}}, "density_of_states_at_the_chemical_potential_per_eV_and_atom_of_the_conductor": 0.428, "the_bulk's_density_of_states": 0.239, "work_function_eV": 4.68, "excess_energy_eV_per_atom": 0.476, "excess_energy_per_nominal_surface_J_m2": 1.53}, "RPBE": {"lengths_scaled_by": 1.014, "ballistic_conductance_along": {"[0001]": {"in_quanta_of_2e2_over_h_per_nm_of_width": 5.93, "per_area_of_the_cross_section_per_fOhm_m2": 0.716, "the_bulk's_per_fOhm_m2": 0.456, "over_the_bulk's": 1.57, "quanta_with_the_chemical_potential_shifted_by_eV": {"-0.2": 5.94, "-0.1": 6.15, "+0.1": 5.44, "+0.2": 4.57}, "conductivity_over_the_bulk's_if_all_states_had_one_lifetime": 1.32}, "[1-100]": {"in_quanta_of_2e2_over_h_per_nm_of_width": 5.43, "per_area_of_the_cross_section_per_fOhm_m2": 0.655, "the_bulk's_per_fOhm_m2": 0.56, "over_the_bulk's": 1.17, "quanta_with_the_chemical_potential_shifted_by_eV": {"-0.2": 5.69, "-0.1": 5.57, "+0.1": 5.18, "+0.2": 4.72}, "conductivity_over_the_bulk's_if_all_states_had_one_lifetime": 0.793}}, "density_of_states_at_the_chemical_potential_per_eV_and_atom_of_the_conductor": 0.452, "the_bulk's_density_of_states": 0.251, "work_function_eV": 4.47, "excess_energy_eV_per_atom": 0.38, "excess_energy_per_nominal_surface_J_m2": 1.18}, "PBEsol+SOC": {"lengths_scaled_by": 0.9976, "ballistic_conductance_along": {"[0001]": {"in_quanta_of_2e2_over_h_per_nm_of_width": 5.85, "per_area_of_the_cross_section_per_fOhm_m2": 0.719, "the_bulk's_per_fOhm_m2": 0.449, "over_the_bulk's": 1.6, "quanta_with_the_chemical_potential_shifted_by_eV": {"-0.2": 5.98, "-0.1": 6.27, "+0.1": 5.4, "+0.2": 4.77}, "conductivity_over_the_bulk's_if_all_states_had_one_lifetime": 1.31}, "[1-100]": {"in_quanta_of_2e2_over_h_per_nm_of_width": 5.14, "per_area_of_the_cross_section_per_fOhm_m2": 0.63, "the_bulk's_per_fOhm_m2": 0.567, "over_the_bulk's": 1.11, "quanta_with_the_chemical_potential_shifted_by_eV": {"-0.2": 5.62, "-0.1": 5.52, "+0.1": 5.04, "+0.2": 4.6}, "conductivity_over_the_bulk's_if_all_states_had_one_lifetime": 0.705}}, "density_of_states_at_the_chemical_potential_per_eV_and_atom_of_the_conductor": 0.432, "the_bulk's_density_of_states": 0.239}}, "agreement_on_the_conductance_per_area": {"[0001]": {"range_across_methods_as_percent_of_their_mean": 4, "it_is": "above the bulk's in every method"}, "[1-100]": {"range_across_methods_as_percent_of_their_mean": 10, "it_is": "above the bulk's in every method"}}, "inside_the_film": {"about": "In r²SCAN. The shares of the conductance along [0001] weigh each state by its projections on the atoms' spheres, which favour d orbitals.", "layers": 3, "spacings_of_the_top_layers_in_the_bulk_and_here_A": [[2.109, 2.046], [2.109, 2.046]], "percent_of_the_conductance_by_layer_from_the_top": [["Al3Pd2", 34.3], ["Al3Pd2", 31.4], ["Al3Pd2", 34.3]]}, "structure_in_r²SCAN": {"repeat_A": [[5.1589, 0.0, 0.0], [0.0, 7.3066, 0.0]], "currents'_directions": {"[0001]": [1.0, 0.0, 0.0], "[1-100]": [0.0, 1.0, 0.0]}, "atoms_A": [["Pd", 4.365, 4.887, 7.574], ["Pd", 0.794, 2.419, 7.574], ["Al", 1.824, 4.795, 7.578], ["Al", 3.334, 2.512, 7.578], ["Al", 0.0, 0.0, 7.469], ["Pd", 4.313, 1.173, 9.6], ["Pd", 0.846, 6.133, 9.6], ["Al", 1.81, 1.222, 9.6], ["Al", 3.349, 6.084, 9.6], ["Al", 0.0, 3.653, 9.6], ["Pd", 4.365, 4.887, 11.626], ["Pd", 0.794, 2.419, 11.626], ["Al", 1.824, 4.795, 11.622], ["Al", 3.334, 2.512, 11.622], ["Al", 0.0, 0.0, 11.731]]}, "run_times": ["r²SCAN relaxation of a bulk crystal, in VASP, 2 runs (5 atoms): 88 to 93 s each on 16 vCPUs (AMD EPYC, Intel Xeon).", "r²SCAN bands of a bulk crystal, in VASP (5 atoms): 320 s on 32 vCPUs (AMD EPYC).", "PBEsol relaxation of a bulk crystal, in VASP, 2 runs (5 atoms): 19 to 89 s each on 16 vCPUs (AMD EPYC).", "PBEsol bands of a bulk crystal, in VASP (5 atoms): 315 s on 32 vCPUs (Intel Xeon).", "RPBE relaxation of a bulk crystal, in VASP, 2 runs (5 atoms): 21 to 83 s each on 16 vCPUs (AMD EPYC).", "RPBE bands of a bulk crystal, in VASP (5 atoms): 164 s on 32 vCPUs (AMD EPYC).", "PBEsol bands with spin–orbit coupling of a bulk crystal, in VASP (5 atoms): 662 s on 32 vCPUs (AMD EPYC).", "PBEsol relaxation of a film, in VASP, 2 runs (15 atoms): 596 to 752 s each on 16 vCPUs (AMD EPYC, Intel Xeon).", "r²SCAN relaxation of a film, in VASP (15 atoms): 897 s on 16 vCPUs (AMD EPYC).", "r²SCAN single point of a film, in VASP, 2 runs (15 atoms): 770 to 1,082 s each on 16 vCPUs (AMD EPYC).", "r²SCAN bands of a film, in VASP (15 atoms): 1,901 s on 16 vCPUs (AMD EPYC).", "r²SCAN single point of a bulk crystal, in VASP (5 atoms): 717 s on 16 vCPUs (Intel Xeon).", "PBEsol bands of a film, in VASP (15 atoms): 875 s on 16 vCPUs (AMD EPYC).", "PBEsol single point of a bulk crystal, in VASP (5 atoms): 426 s on 16 vCPUs (AMD EPYC).", "RPBE bands of a film, in VASP (15 atoms): 1,351 s on 16 vCPUs (AMD EPYC).", "RPBE single point of a bulk crystal, in VASP (5 atoms): 157 s on 16 vCPUs (Intel Xeon).", "PBEsol bands with spin–orbit coupling of a film, in VASP (15 atoms): 2,788 s on 16 vCPUs (Intel Xeon)."]}